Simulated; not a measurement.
{"formula": "MnNi15Al4", "space_group": "P4/mmm", "property": "orbital make-up of the electronic states", "method": {"name": "r²SCAN, with Löwdin's projections of the states", "program": "our DFT code", "known_error": "In our tests on 61 crystals, our DFT code and VASP agreed within 0.05 eV on a centre and 1 point on a share nine times in ten, but another choice of orbitals often changes a share by 10 to 60% of itself, and typically moves a centre by 0.1 eV, or by 0.3 for an early metal's d and 0.7 for a metal's p."}, "notes": ["Our DFT code projects the states on free atoms' orbitals, made orthogonal by Löwdin's method, and our own script averages over energy, so counts and shares are approximate.", "A shell's centre is the mean energy of the middle 80% of its filled states, over all its element's atoms, and its marks are the means around their 10% and 90% points. Its count includes its share of the bonds, so a formally empty shell has one too.", "Energies are from the Fermi level, and states are counted down to −12 eV, or −17 for Al 3p. A shell may have gaps between its marks, so its centre is a mean and needn't be a level. Weight in a distant band can pull a mark far out, and the centre too.", "Densities of states are of both spins, and are converged to about 5%, except beside narrow peaks and in dips. Those at the Fermi level are averaged over about 0.1 eV, so beside a steep edge they take in its tail.", "The rest of the states lies in shells that aren't named, such as most elements' outer s, or in no orbital, as between the atoms. Most metals' empty p shells aren't projected on, so their neighbours' counts and shares take in part of that weight.", "The remaining notes are on the crystal's structure and ground state.", "r²SCAN can give a metal moments that are too large, or that the real one lacks, and can choose the wrong order."], "structure": {"cell": {"a": 3.536, "c": 17.613}, "sites": [["Mn", "1a", 0, 0, 0], ["Ni", "1c", 0.5, 0.5, 0], ["Ni", "2e", 0, 0.5, 0.5], ["Ni", "2h", 0.5, 0.5, 0.2012], ["Ni", "2h", 0.5, 0.5, 0.4003], ["Ni", "4i", 0, 0.5, 0.1011], ["Ni", "4i", 0, 0.5, 0.3004], ["Al", "2g", 0, 0, 0.2008], ["Al", "2g", 0, 0, 0.4002]], "relaxed_in": "r²SCAN", "starting_structure": "a calculated one from the Alexandria database"}, "values": {"filled_shells": {"Mn 3d": {"electrons_per_atom": 5.7, "centre_eV": -2.58, "lower_mark_eV": -4.6, "upper_mark_eV": -0.7}, "Ni 3d": {"electrons_per_atom": 8.8, "centre_eV": -2.08, "lower_mark_eV": -3.9, "upper_mark_eV": -0.7}, "Al 3p": {"electrons_per_atom": 2.4, "centre_eV": -4.35, "lower_mark_eV": -7.4, "upper_mark_eV": -1.7}}, "states_at_the_fermi_level_per_eV_per_atom": 0.52, "mean_states_per_eV_per_atom_in_ranges_from_the_fermi_level": {"−1.5 to 0 eV": 1.84, "−0.3 to 0 eV": 0.56, "0 to 0.3 eV": 0.62, "0 to 1.5 eV": 0.42}, "shares_at_the_fermi_level_percent": {"Ni 3d": 77, "Al 3p": 5, "Mn 3d": 3, "the rest": 15}, "states_at_the_fermi_level_per_eV_per_atom_of_its_element": {"Mn 3d": 0.32, "Ni 3d": 0.53, "Al 3p": 0.14}}, "ground_state": {"method": "r²SCAN", "program": "our DFT code", "energy_above_hull_meV_per_atom": 5, "magnetic_order": "ferromagnetic"}, "notes_on_the_results": {"notes": ["Within 1.5 eV of the Fermi level the density of states, per eV and atom and averaged over about 0.1 eV, is highest (2.91) at −1.30 eV. Within 1.5 eV of the Fermi level it is lowest (0.25) at +0.95 eV."]}, "run_times": {"this_property": ["Our DFT code, r²SCAN single point with density of states (20 atoms, 300 k-points, 1,444-point k-mesh for the density of states, spin-polarised): 3.5 min on 16 vCPUs (Intel Xeon)."]}}